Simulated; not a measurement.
{"formula": "Ba3Rh2In2", "space_group": "Pbcm", "property": "electric field gradients and quadrupole couplings", "method": {"name": "r²SCAN", "program": "dft", "known_error": "In our tests on 74 crystals, 83 quadrupole couplings of various elements lay typically 10% from the measured ones, and within 25% four times in five, though small ones can be far off."}, "notes": ["The gradients are for atoms at rest. Vzz is the tensor's principal value of largest size. A coupling is the size of eQVzz/h, for the isotope's tabulated quadrupole moment Q (Stone, IAEA, INDC(NDS)-0833, 2021). A site's number counts its element's sites in the structure's order.", "Spin–orbit coupling is left out, which can move the gradients at and beside In. In our tests it moved some heavy elements' by next to nothing, and Bi's in Bi₂Se₃ by over half."], "caution": "Some of these results are doubtful; see the notes after them.", "values": {"sites": {"Ba1": {"Vzz_1e21_V_per_m2": 9.96, "asymmetry": 0.23, "isotope": "137Ba", "quadrupole_coupling_size_MHz": 56.8, "highest_NQR_line_MHz": 28.7}, "Ba2": {"Vzz_1e21_V_per_m2": 12.9, "asymmetry": 0.65, "isotope": "137Ba", "quadrupole_coupling_size_MHz": 73.6, "highest_NQR_line_MHz": 39.3}, "Rh": {"Vzz_1e21_V_per_m2": 7.04, "asymmetry": 0.81}, "In1": {"Vzz_1e21_V_per_m2": -10.3, "asymmetry": 0.36, "Vzz_axis": "at 49° to its shortest bond (to Rh)", "isotope": "115In", "quadrupole_coupling_size_MHz": 193, "highest_NQR_line_MHz": 31.8}, "In2": {"Vzz_1e21_V_per_m2": 14.9, "asymmetry": 0.9, "Vzz_axis": "at 89° to its shortest bond (to Rh)", "isotope": "115In", "quadrupole_coupling_size_MHz": 278, "highest_NQR_line_MHz": 43.2}}}, "structure": {"cell": {"a": 6.493, "b": 8.939, "c": 14.652}, "sites": [["Ba", "4d", 0.1417, 0.2458, 0.25], ["Ba", "8e", 0.3405, 0.5953, 0.5896], ["Rh", "8e", 0.1274, 0.531, 0.0882], ["In", "4c", 0.1126, 0.25, 0], ["In", "4d", 0.3268, 0.5957, 0.25]], "relaxed_in": "r²SCAN", "starting_structure": "a calculated one from the Alexandria database"}, "ground_state": {"method": "r²SCAN", "program": "dft", "energy_above_hull_meV_per_atom": 10, "magnetic_order": "none"}, "notes_on_the_results": {"notes": ["By Löwdin's projections, In1's p orbital along the axis of Vzz holds 0.72 electrons, and the two across it 0.65 each on average; In2's p orbital along the axis of Vzz holds 0.63 electrons, and the two across it 0.76 each on average. These counts move charge from anions to cations, so they compare only between sites with like neighbours, and to about 0.03 electron. In our tests an imbalance of under 0.2 electron followed the gradient poorly.", "At Ba1, Ba2 and Rh, a coarser mesh of k-points may change the gradient by up to a quarter, or by 0.04 × 10²¹ V/m² where it is small.", "Where the asymmetry is near 1, Vzz's sign and axis say little."]}, "run_times": {"this_property": ["r²SCAN single point with electric field gradients, 2 runs (28 atoms): 41 s (105 k-points) and 48 s (120 k-points) on 16 vCPUs (Intel Xeon).", "r²SCAN single point (28 atoms, 120 k-points): 76 s on 16 vCPUs (Intel Xeon).", "Together these used 44 vCPU-minutes."]}}